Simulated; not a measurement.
{"formula": "Ti2ON2", "space_group": "P1", "property": "Bader charges", "method": {"name": "r²SCAN, with Bader's analysis of the density", "program": "our DFT code", "known_error": "In our tests on over 100 crystals, our DFT code's and VASP's mean charges of an element differed by 0.01 e in the median, and by about 0.3 e at most, in perchlorates, where our DFT code's match a calculation with all the electrons."}, "notes": ["Sites are numbered by element in the order of the structure's list, and are given only where an element's atoms differ by 0.05 e or more.", "A Bader charge is not an oxidation state: in a salt it's usually smaller, and in an alloy it also counts how the atoms share the space.", "Our own script averages the atoms' charges, and gives any maximum of the density on a bond between two like atoms of a non-metal or metalloid to those atoms.", "The remaining notes are on the crystal's structure and ground state.", "The gap in r²SCAN is typically 20 to 30% too narrow, by our tests."], "caution": "The crystal's structure or ground state is in some doubt; see the notes after the results.", "values": {"mean_charges_e": {"Ti": 2.16, "O": -1.29, "N": -1.52}, "charges_of_unlike_sites_e": {"Ti1": 2.18, "Ti2": 2.17, "Ti3": 2.12, "Ti4": 2.16, "Ti5": 2.18, "Ti6": 2.14, "Ti7": 2.14, "Ti8": 2.19, "Ti9": 2.16, "Ti10": 2.14, "Ti11": 2.18, "Ti12": 2.13, "Ti13": 2.19, "Ti14": 2.13, "Ti15": 2.19, "Ti16": 2.17}, "mean_basin_volumes_Å3": {"Ti": 7.4, "O": 11.9, "N": 12.9}}, "structure": {"cell": {"a": 8.163, "b": 8.16, "c": 8.164, "alpha": 109.48, "beta": 109.38, "gamma": 109.48}, "sites": [["Ti", "1a", 0, 0, 0], ["Ti", "1a", 0.0029, 0.5014, 0.4905], ["Ti", "1a", 0.0458, 0.8, 0.3292], ["Ti", "1a", 0.2162, 0.749, 0.0473], ["Ti", "1a", 0.2501, 0.5346, 0.2807], ["Ti", "1a", 0.2568, 0.0363, 0.7674], ["Ti", "1a", 0.289, 0.3364, 0.5286], ["Ti", "1a", 0.4625, 0.2825, 0.2281], ["Ti", "1a", 0.5016, 0.5753, 0.0639], ["Ti", "1a", 0.5055, 0.0802, 0.5754], ["Ti", "1a", 0.5449, 0.7891, 0.8224], ["Ti", "1a", 0.7057, 0.2402, 0.0259], ["Ti", "1a", 0.7513, 0.5372, 0.7935], ["Ti", "1a", 0.7653, 0.0527, 0.2964], ["Ti", "1a", 0.7907, 0.8293, 0.5219], ["Ti", "1a", 0.9626, 0.2914, 0.7444], ["O", "1a", 0.0227, 0.0837, 0.7922], ["O", "1a", 0.2661, -0.0004, 0.0188], ["O", "1a", 0.4721, 0.8138, 0.0403], ["O", "1a", 0.5289, 0.3085, 0.5094], ["O", "1a", 0.5287, 0.5813, 0.3365], ["O", "1a", 0.7401, 0.7625, 0.7272], ["O", "1a", 0.9803, 0.4957, 0.2324], ["O", "1a", 0.9812, 0.5431, 0.7361], ["N", "1a", 0.0183, 0.7648, 0.5567], ["N", "1a", 0.028, 0.2658, 0.518], ["N", "1a", 0.2068, 0.2648, 0.2406], ["N", "1a", 0.213, 0.4903, 0.0058], ["N", "1a", 0.2429, 0.0795, 0.5471], ["N", "1a", 0.2921, 0.5911, 0.5544], ["N", "1a", 0.3017, 0.8137, 0.3179], ["N", "1a", 0.4776, 0.9911, 0.7707], ["N", "1a", 0.483, 0.3134, 0.0091], ["N", "1a", 0.5215, 0.5344, 0.8228], ["N", "1a", 0.7058, 0.0287, 0.5096], ["N", "1a", 0.7123, 0.2758, 0.2925], ["N", "1a", 0.7642, 0.3199, 0.8344], ["N", "1a", 0.7863, 0.7991, 0.2686], ["N", "1a", 0.7993, 0.045, 0.052], ["N", "1a", 0.9778, 0.7759, 0.0514]], "relaxed_in": "r²SCAN", "starting_structure": "a calculated one from the Materials Project"}, "ground_state": {"method": "r²SCAN", "program": "our DFT code", "energy_above_hull_meV_per_atom": 66, "magnetic_order": "none"}, "notes_on_the_results": {"notes": ["The remaining notes are on the crystal's structure and ground state.", "Another structure of this formula, one from the Materials Project in space group P1 too but with its atoms arranged differently, lies 7 meV per atom below the crystal."]}, "run_times": {"this_property": ["Our DFT code, r²SCAN single point with Bader charges (40 atoms, 96 k-points): 74 s on 16 vCPUs (Intel Xeon)."]}}